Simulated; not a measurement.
{"formula": "BaSrAu", "space_group": "P3m1", "property": "magnetic ground state among collinear orders", "method": {"name": "r²SCAN+rVV10", "program": "dft", "known_error": "On metals with no moment on V to Ni or in an f shell in our tests, it told rightly whether a magnet has a net moment or is an antiferromagnet in 4 of 7, gave moments to 7 of 18 that have no magnetic order, and made weak magnets' moments several times too large. Its competing phases and elements may have used any of our builds. Put on one zero, their energies agreed within 0.13 meV per atom in nine of ten, but about one magnetic run in fifty ended in another state."}, "notes": ["The values with spin–orbit coupling rest on a further run, with no atom moved and the spins started along c. All the others leave it out.", "The polarisation is averaged over about 0.1 eV.", "This is the lowest state found from two collinear starts."], "caution": "Some of these results are doubtful; see the notes after them.", "values": {"magnetic_order": "ferromagnetic", "kind_of_order_is_decided_in_this_method": false, "net_moment_μB_per_formula_unit": 0.2, "magnetisation_T": 0.017, "spin_polarisation_at_fermi_level_percent": 16, "with_spin_orbit": {"net_spin_moment_μB_per_formula_unit": 0.16}, "without_it_on_the_same_k_points": {"net_spin_moment_μB_per_formula_unit": 0.21}}, "structure": {"cell": {"a": 4.595, "c": 7.372}, "sites": [["Ba", "1a", 0, 0, 0], ["Sr", "1b", "1/3", "2/3", 0.4739], ["Au", "1c", "2/3", "1/3", 0.2497]], "relaxed_in": "r²SCAN+rVV10", "starting_structure": "a calculated one from the Alexandria database"}, "ground_state": {"method": "r²SCAN+rVV10", "program": "dft", "energy_above_hull_meV_per_atom": 51}, "notes_on_the_results": {"notes": ["Another structure of this formula, one built by analogy with a form of SrCaAu, in space group Pbca, lies 40 meV per atom below the crystal.", "The magnetic order is undecided, since no order with opposed spins was tried. The values are for parallel spins. The moment lies between the atoms. DFT often gives a metal weak moments that the real one lacks, so this one's may not be real."]}}